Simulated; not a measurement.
{"formula": "V2O5", "space_group": "Pmmn", "property": "point defect", "of": {"defect": "F on O's site", "site": ["O", "4e", 0.25, 0.1032, 0.4852]}, "method": {"name": "r²SCAN+rVV10 supercell at one k-point, searched from several starting structures in PBEsol, corrected for its size, and set against HSE06's band edges", "program": "VASP 6.6.1, with our DFT code for the band edges and the permittivity, and pydefect 0.10.1 for the correction", "known_error": "Twenty donors' levels were 0.15 eV from measured ones on average, but the seven deeper than 0.1 eV were 0.4 off and the worst 1.4; formation energies were 0.5 eV off for Schottky and Frenkel pairs, nearly all in halides, and a like calculation of neutral oxygen vacancies was 0.8 eV off."}, "notes": ["Charges from +1 to −1 were calculated, in a supercell of 112 atoms whose images lie 11.0 Å apart. There, at one mean-value k-point, away from Γ, VASP relaxed nine defect structures with PBEsol, and then, with r²SCAN+rVV10, the best at each charge that the defect held. A relaxation stops, often at its first step in the second functional, once it is predicted to gain under 4 meV more in the first or 8 meV in the second, and that gain is counted. One that runs out of steps may have up to 50 meV left. The size correction (after Kumagai and Oba) uses a static permittivity of 5 to 27 by axis. Of three sites it is on the one that is lowest at a charge of +1, by 0.19 and 0.25 eV in PBEsol. Its other charges were started only there, and on another site its levels may differ.", "Only the nearest neighbours are listed, so longer bonds may be left out. In such a compound of V, HSE06's gap may be too wide as well as too narrow, and the levels' depths err with it. The edges' error also passes into the formation energies of charged states, and of those with a shallow or localised carrier.", "The remaining notes are on the crystal's structure and ground state.", "A real form can lie above another if it is made at high pressure or temperature. DFT can also misrank two forms, as r²SCAN puts rutile above anatase, and hcp Co above bcc.", "In our tests on thirteen oxides of pentavalent V, the gap in r²SCAN was from 13% narrower than the measured one to 30% wider, and more often wider."], "caution": "Some of these results are doubtful; see the notes after them.", "values": {"host_band_gap_eV": 3.26, "stable_charges": [1, 0], "transition_levels": [{"charges": "+1/0", "above_valence_band_eV": 2.43, "below_conduction_band_eV": 0.83}], "formation_energy_with_fermi_level_at_valence_band_top_eV": {"+1": -2.03, "0": 0.4}, "formation_energy_with_fermi_level_in_mid_gap_eV": -0.4, "growth_for_these_energies": {"favours_the_defect": "most", "chemical_potentials_from_elements_at_0_K_eV": {"F": -2.56, "O": -1.1}, "in_equilibrium_with": ["solid V₃O₇ from the Materials Project", "solid VOF₂ from our own calculations"]}, "unpaired_electrons": {"+1": 0, "0": 1}, "capture_of_a_carrier": {"charge_before": 0, "captures": "hole", "zero_phonon_line_eV": 2.43, "relaxation_energy_eV": 0.31, "mean_phonon_energy_meV": 88, "huang_rhys_factor": 3.5, "classical_barrier_to_nonradiative_capture_eV": 3.63, "emission_peak_if_radiative_eV": 2.12, "emission_width_at_300_K_eV": 0.4}}, "structure": {"origin_choice": 2, "cell": {"a": 3.535, "b": 11.563, "c": 4.222}, "sites": [["V", "4e", 0.25, 0.1018, 0.1119], ["O", "2a", 0.25, 0.25, 0.0065], ["O", "4e", 0.25, 0.1032, 0.4852], ["O", "4e", 0.25, 0.5687, 0.9962]], "relaxed_in": "r²SCAN+rVV10", "starting_structure": "a measured one from the Crystallography Open Database"}, "ground_state": {"method": "r²SCAN+rVV10", "program": "our DFT code", "energy_above_hull_meV_per_atom": 13, "magnetic_order": "none"}, "notes_on_the_results": {"notes": ["Aligned by the mean electrostatic potential, HSE06's valence-band top lies 0.66 eV below r²SCAN+rVV10's, and its conduction-band bottom 0.59 eV above r²SCAN+rVV10's, whose gap is 2.01 eV with the supercell's settings. Unless it is said below, a deep level stays put while those edges move, so its depth changes by that edge's shift.", "At a charge of +1, it has 1 V at 1.75 Å, where O had 1 V at 1.58 Å. At a charge of 0, with one unpaired electron and 51% of the atoms' spin on two V, it has 1 V at 1.76 Å, where O had 1 V at 1.58 Å.", "At a charge of 0 the defect can capture a hole from the valence-band top, which frees 2.43 eV. The atoms then move, by 0.7 amu^½ Å in mass-weighted distance, and give 0.31 eV to phonons, so the emission peaks at 2.12 eV. Of that relaxation, 0.19 eV is the correction for the cell's size, mostly for the ions' polarisation beyond it. The motion and its forces are only those within the cell. By the forces that set off that motion, the phonons' mean energy is 88 meV, and so the Huang–Rhys factor is 3.5. That makes the band 0.39 eV wide at half its height in the cold, and 0.40 eV at 300 K. The two states' parabolas cross 3.6 eV up, which is the classical barrier to capture without light. Any error in HSE06's gap passes into these energies. Stiff modes rule the phonons' mean energy, so the Huang–Rhys factor is a lower bound. The hole is taken from its band's edge, though by this method it first traps itself in this crystal, by 0.38 eV, which would lower the zero-phonon line by as much. In our tests in GaN, this method's emission peaks were 0.15 to 0.9 eV too low.", "At a charge of −1 the extra electrons spread widely from each of the search's usual starting structures that settled in PBEsol, whose conduction band lies too low. So three distorted starting structures were relaxed again at a k-point where that band lies 0.09 eV higher. None gave a settled structure with those electrons localised in the gap. A DX centre isn't ruled out.", "F₂ and O₂ are taken as no richer than at 1000 K and 1 bar, and all else is at 0 K. With the Fermi level less than 2.03 eV above the valence-band top its energy is below zero, so it would form until it had pushed the Fermi level back.", "The remaining notes are on the crystal's structure and ground state.", "The crystal's relaxation began in space group Pmn2_1 with 14 atoms in the primitive cell, and ended within 0.03 Å of the higher symmetry of space group Pmmn.", "The crystal lies 13 meV per atom above another structure of this formula, one from our own calculations in space group P4/n."]}, "run_times": {"this_property": ["Our DFT code, r²SCAN single point, 2 runs (14 atoms): 6 s (48 k-points) and 9 s (224 k-points) on 4 vCPUs (AMD EPYC).", "Our DFT code, r²SCAN single point with band energies (14 atoms, 48 k-points, bands at 97 k-points): 7 s on 16 vCPUs (AMD EPYC).", "Our DFT code, r²SCAN single point with band energies, 3 runs (14 atoms): from 8 s (48 k-points, bands at 31 k-points) to 9 s (120 k-points, bands at 4 k-points) on 4 vCPUs (AMD EPYC), summing to 25 s.", "Our DFT code, HSE06 single point with band energies (14 atoms, 64 k-points, bands at 3 k-points): 49 s on 16 vCPUs (AMD EPYC).", "Our DFT code, r²SCAN DFPT Γ-point phonons, permittivity and Born charges with their ground state (14 atoms, 100 k-points, further k-points of its own for the field's response): 31 s on 16 vCPUs (AMD EPYC).", "pydefect, finite-size charge corrections, 10 runs: 2 to 3 s each on 4 vCPUs (Intel Xeon), summing to 27 s.", "Its runs, timed or not, include those on the perfect crystal, and any on an element, but not those behind its hull of competing phases."]}}